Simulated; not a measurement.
{"material": "amorphous Ta₂O₅ on InP", "family": "amorphous insulators on silicon, germanium and other cubic channels", "design": {"channel": "InP", "host": "Ta", "guest": "Ta", "share": 0.1, "nitrogen": 0}, "what": "one periodic stack of amorphous Ta₂O₅ and InP(001), with two interfaces", "formula": "In48Ta38O107P40", "method": "A stack is periodic, with two abrupt interfaces on InP(001), and has no native oxide, interlayer, hydrogen or fixed charge. Both of the channel's faces end in In. The insulator has just enough extra anions to take the electrons of the faces' cut bonds. The insulator was melted and quenched between the faces by the learned potential PET-MAD, with every mass set to 25 u, under restraints that keep the channel whole, its back bonds free of anions, the anions apart and the film unpolarised. Then r²SCAN relaxed it for up to about eight steps at one k-point, with the channel's inner planes held, and lined up the two sides by the potentials at their atoms. The insulator's edges are medians over 6 cells of the glass alone, which PET-MAD quenched and r²SCAN relaxed. They are from PBE0 with 1/ε∞ of exact exchange, in one snapshot of PET-MAD's zero-point and 300 K vibrations. The channel's edges are HSE06's at r²SCAN's lattice, with the valence edge raised as spin–orbit coupling raises r²SCAN's. The code is our DFT code, but for the channel's lattice and spin–orbit shift and the glass's ε∞, which are VASP's.", "check_against_measurements": {"summary": "This method failed its check, against internal photoemission from one group on 12 channels and photoemission from seven groups on silicon. Between channels, a change in the insulator's conduction edge over the channel's valence edge was 0.68 eV off (root mean square), where 0.5 was allowed and predicting no change gives 0.70. A change of insulator was 0.69 eV off for electrons, against 0.64, and 0.87 for holes, against 0.92. Without silica, both were about twice as far off as predicting no change. Against internal photoemission, the conduction edges of insulators other than silica lay 0.5 eV too low on silicon, on average, and 0.5 eV too high on germanium. Barriers for holes were 0.7 eV too high on average, and Al₂O₃'s and HfO₂'s on silicon 0.9 to 2.3 eV too high. Nine of the alloy channels weren't compared, SiGe among them. The channel's gap, which the barrier for electrons subtracts, is unchecked, as are the density, the permittivity and the bonds.", "properties": {}}, "caveats": ["The potential feels no long-range field, and it sets where the ions near the interface end up, and so the interface's dipole. Melting eight pairs again in r²SCAN moved their mean barriers by up to 0.7 eV, and the standard errors leave that out.", "A stack has a gap if r²SCAN gives it over 0.3 eV at its one k-point. The others are averaged in, and the mean is unsound if they are the majority.", "By our own rule, a cell is partly crystallised if its cations' strongest Bragg peak is over half a perfect crystal's. Glassy ones have 0.15 to 0.4 of it, and some lie between.", "The hybrid's gaps of these glasses can miss those of real films by about 2 eV either way. Silica's is 9.9 eV against a measured 8.9 (Afanas'ev and Stesmans, 2000)."], "this_stack": {"electron_barrier_ev": 1.629, "hole_barrier_ev": 2.721, "r2scan_gap_at_one_k_point_ev": 1.764}, "mean_of_all_stacks": {"electron_barrier_ev": 1.889, "hole_barrier_ev": 2.46, "percent_with_a_gap": 100.0}, "partly_crystallised": false, "strongest_bragg_peak_of_the_cations": 0.208, "mean_atom_of_the_channel_faces": {"bonds_to_insulator_anions": 2.312, "bonds_to_insulator_cations": 0.062, "bonds_along_the_face": 0.0, "share_with_under_four_bonds": 0.0}, "largest_force_left_ev_angstrom": 0.172, "quench_ps": 14.1, "structure_from_learned_potential": {"lattice_angstrom": [[11.81, 0.0, 0.0], [0.0, 11.81, 0.0], [0.0, 0.0, 33.451]], "sites_fractional": [["In", 0.9722, 0.9811, 0.4453], ["In", 0.2579, 0.2703, 0.4327], ["In", 0.9873, 0.5032, 0.4379], ["In", 0.2438, 0.727, 0.4326], ["In", 0.5377, 0.0449, 0.4512], ["In", 0.7521, 0.2608, 0.4422], ["In", 0.484, 0.4937, 0.4398], ["In", 0.7465, 0.7837, 0.4496], ["P", 0.1135, 0.3783, 0.3926], ["P", 0.3793, 0.122, 0.4021], ["P", 0.1192, 0.875, 0.4002], ["P", 0.3828, 0.6195, 0.3906], ["P", 0.6206, 0.3763, 0.3972], ["P", 0.8747, 0.1255, 0.3992], ["P", 0.6201, 0.8925, 0.4001], ["P", 0.8589, 0.6374, 0.4015], ["In", 0.9946, 0.2435, 0.3524], ["In", 0.2484, 0.9977, 0.3555], ["In", 0.9951, 0.7489, 0.355], ["In", 0.2479, 0.4978, 0.351], ["In", 0.4996, 0.2489, 0.3536], ["In", 0.7507, 0.0025, 0.3541], ["In", 0.5073, 0.7588, 0.3538], ["In", 0.7481, 0.5027, 0.3547], ["P", 0.125, 0.125, 0.3089], ["P", 0.375, 0.375, 0.3089], ["P", 0.125, 0.625, 0.3089], ["P", 0.375, 0.875, 0.3089], ["P", 0.625, 0.125, 0.3089], ["P", 0.875, 0.375, 0.3089], ["P", 0.625, 0.625, 0.3089], ["P", 0.875, 0.875, 0.3089], ["In", 0.0, 0.0, 0.2648], ["In", 0.25, 0.25, 0.2648], ["In", 0.0, 0.5, 0.2648], ["In", 0.25, 0.75, 0.2648], ["In", 0.5, 0.0, 0.2648], ["In", 0.75, 0.25, 0.2648], ["In", 0.5, 0.5, 0.2648], ["In", 0.75, 0.75, 0.2648], ["P", 0.125, 0.375, 0.2207], ["P", 0.375, 0.125, 0.2207], ["P", 0.125, 0.875, 0.2207], ["P", 0.375, 0.625, 0.2207], ["P", 0.625, 0.375, 0.2207], ["P", 0.875, 0.125, 0.2207], ["P", 0.625, 0.875, 0.2207], ["P", 0.875, 0.625, 0.2207], ["In", 0.0, 0.25, 0.1765], ["In", 0.25, 0.0, 0.1765], ["In", 0.0, 0.75, 0.1765], ["In", 0.25, 0.5, 0.1765], ["In", 0.5, 0.25, 0.1765], ["In", 0.75, 0.0, 0.1765], ["In", 0.5, 0.75, 0.1765], ["In", 0.75, 0.5, 0.1765], ["P", 0.125, 0.125, 0.1324], ["P", 0.375, 0.375, 0.1324], ["P", 0.125, 0.625, 0.1324], ["P", 0.375, 0.875, 0.1324], ["P", 0.625, 0.125, 0.1324], ["P", 0.875, 0.375, 0.1324], ["P", 0.625, 0.625, 0.1324], ["P", 0.875, 0.875, 0.1324], ["In", 0.9991, 0.9999, 0.0895], ["In", 0.2472, 0.2548, 0.0893], ["In", 0.9973, 0.5032, 0.0902], ["In", 0.2529, 0.7487, 0.0867], ["In", 0.5103, 0.9901, 0.0915], ["In", 0.7503, 0.251, 0.087], ["In", 0.501, 0.5049, 0.0856], ["In", 0.7516, 0.7452, 0.0874], ["P", 0.123, 0.3855, 0.047], ["P", 0.3895, 0.1275, 0.0555], ["P", 0.1237, 0.8803, 0.0455], ["P", 0.3876, 0.6392, 0.0394], ["P", 0.6398, 0.3864, 0.0405], ["P", 0.8768, 0.1204, 0.0435], ["P", 0.6239, 0.8679, 0.0439], ["P", 0.8804, 0.623, 0.0424], ["In", 0.0125, 0.2412, 0.0043], ["In", 0.2658, 0.0123, 0.0097], ["In", 0.0212, 0.7389, 0.0011], ["In", 0.2494, 0.512, 0.0021], ["In", 0.5089, 0.2488, 0.0072], ["In", 0.7414, 0.9998, 0.0022], ["In", 0.486, 0.7953, 0.9894], ["In", 0.7936, 0.4791, 0.9941], ["O", 0.909, 0.0345, 0.8884], ["Ta", 0.4528, 0.938, 0.6406], ["Ta", 0.6597, 0.3048, 0.7037], ["Ta", 0.1829, 0.4509, 0.7093], ["O", 0.4806, 0.284, 0.8339], ["O", 0.3143, 0.1052, 0.8259], ["O", 0.4538, 0.7351, 0.8496], ["Ta", 0.0542, 0.9795, 0.7239], ["Ta", 0.5496, 0.0795, 0.9343], ["O", 0.4083, 0.0519, 0.6751], ["O", 0.088, 0.8611, 0.7628], ["O", 0.5694, 0.8275, 0.7818], ["O", 0.8663, 0.3829, 0.4647], ["O", 0.8224, 0.8762, 0.645], ["Ta", 0.4686, 0.3324, 0.8887], ["Ta", 0.8499, 0.5749, 0.6159], ["Ta", 0.8971, 0.4226, 0.5231], ["O", 0.0052, 0.2132, 0.6525], ["O", 0.6999, 0.18, 0.8076], ["Ta", 0.9295, 0.3352, 0.8322], ["O", 0.0524, 0.3033, 0.8674], ["O", 0.0492, 0.0775, 0.4903], ["Ta", 0.509, 0.5825, 0.712], ["O", 0.9214, 0.4801, 0.5765], ["O", 0.9961, 0.6458, 0.7513], ["O", 0.0101, 0.1862, 0.9398], ["O", 0.8746, 0.8697, 0.4738], ["O", 0.6728, 0.0532, 0.9002], ["Ta", 0.4246, 0.7562, 0.796], ["Ta", 0.4958, 0.6438, 0.8972], ["O", 0.4007, 0.1445, 0.9673], ["O", 0.7933, 0.9899, 0.7815], ["O", 0.0492, 0.3685, 0.7126], ["Ta", 0.1338, 0.1104, 0.6281], ["O", 0.6278, 0.3829, 0.87], ["O", 0.9969, 0.8594, 0.6912], ["Ta", 0.7893, 0.9349, 0.8951], ["O", 0.468, 0.9844, 0.5088], ["O", 0.2603, 0.1225, 0.5261], ["O", 0.5459, 0.2621, 0.9292], ["O", 0.6342, 0.6063, 0.8706], ["O", 0.1073, 0.1794, 0.5792], ["O", 0.5753, 0.709, 0.694], ["O", 0.1748, 0.6731, 0.9753], ["Ta", 0.6623, 0.5068, 0.5357], ["O", 0.4711, 0.6248, 0.7663], ["O", 0.3449, 0.6844, 0.9203], ["Ta", 0.3066, 0.053, 0.775], ["O", 0.325, 0.6021, 0.5022], ["O", 0.6428, 0.1616, 0.4725], ["O", 0.0409, 0.4836, 0.5026], ["O", 0.9653, 0.2757, 0.5301], ["O", 0.0962, 0.9221, 0.9439], ["Ta", 0.148, 0.7122, 0.7578], ["O", 0.557, 0.6956, 0.9438], ["Ta", 0.7231, 0.846, 0.7909], ["O", 0.9218, 0.373, 0.9708], ["O", 0.931, 0.7093, 0.6056], ["O", 0.6315, 0.1281, 0.9832], ["O", 0.2989, 0.8918, 0.8924], ["O", 0.3774, 0.8059, 0.4608], ["Ta", 0.9764, 0.6791, 0.8962], ["O", 0.7115, 0.5706, 0.5893], ["O", 0.2687, 0.7174, 0.7959], ["O", 0.7999, 0.5638, 0.5143], ["Ta", 0.0118, 0.3654, 0.9205], ["O", 0.3022, 0.869, 0.5377], ["O", 0.3814, 0.1561, 0.7427], ["O", 0.1444, 0.0321, 0.6829], ["O", 0.461, 0.713, 0.5501], ["O", 0.3666, 0.9075, 0.7786], ["O", 0.7806, 0.6578, 0.6631], ["Ta", 0.3725, 0.2112, 0.6881], ["O", 0.9315, 0.0789, 0.7285], ["O", 0.1809, 0.1697, 0.9968], ["O", 0.5178, 0.2629, 0.6774], ["O", 0.2198, 0.7381, 0.7104], ["O", 0.169, 0.305, 0.4881], ["O", 0.8845, 0.8052, 0.8838], ["Ta", 0.9185, 0.3212, 0.6789], ["O", 0.5768, 0.5266, 0.4892], ["O", 0.94, 0.693, 0.9493], ["O", 0.7432, 0.5092, 0.9362], ["O", 0.9076, 0.4633, 0.6552], ["Ta", 0.0553, 0.0481, 0.9136], ["O", 0.7891, 0.9149, 0.9505], ["O", 0.5054, 0.4859, 0.5643], ["O", 0.9147, 0.2097, 0.8], ["O", 0.365, 0.8102, 0.6491], ["O", 0.2214, 0.1057, 0.9251], ["O", 0.71, 0.8809, 0.8459], ["O", 0.7344, 0.3687, 0.5363], ["Ta", 0.1016, 0.1915, 0.5216], ["O", 0.3178, 0.8679, 0.9768], ["Ta", 0.6314, 0.3159, 0.8129], ["Ta", 0.7174, 0.7969, 0.6778], ["Ta", 0.9303, 0.6123, 0.8011], ["Ta", 0.2334, 0.784, 0.935], ["O", 0.1522, 0.3641, 0.9507], ["Ta", 0.2533, 0.6852, 0.6531], ["Ta", 0.9808, 0.8436, 0.6353], ["O", 0.1539, 0.5881, 0.4536], ["O", 0.1583, 0.0657, 0.7613], ["O", 0.7735, 0.4056, 0.8201], ["O", 0.2566, 0.2094, 0.6496], ["O", 0.5958, 0.8973, 0.6568], ["O", 0.5286, 0.9363, 0.9529], ["O", 0.2526, 0.4598, 0.5486], ["O", 0.0363, 0.6882, 0.8279], ["O", 0.8601, 0.3589, 0.8872], ["O", 0.2582, 0.023, 0.6033], ["Ta", 0.7454, 0.491, 0.8823], ["O", 0.1306, 0.7666, 0.6347], ["O", 0.3073, 0.3494, 0.7102], ["Ta", 0.8071, 0.1379, 0.7613], ["O", 0.4511, 0.4901, 0.9005], ["O", 0.0287, 0.9809, 0.6151], ["O", 0.8669, 0.5834, 0.8606], ["O", 0.6043, 0.3517, 0.7604], ["O", 0.1277, 0.0365, 0.8642], ["O", 0.3745, 0.579, 0.6857], ["O", 0.9852, 0.4561, 0.8027], ["O", 0.753, 0.8317, 0.7295], ["Ta", 0.4609, 0.8179, 0.5061], ["Ta", 0.3402, 0.0094, 0.5528], ["O", 0.1924, 0.5418, 0.7531], ["O", 0.8302, 0.298, 0.7292], ["O", 0.3196, 0.2918, 0.9027], ["O", 0.0249, 0.5159, 0.9082], ["O", 0.7586, 0.2964, 0.6603], ["O", 0.4403, 0.09, 0.8905], ["O", 0.1631, 0.5466, 0.6662], ["O", 0.4742, 0.9925, 0.5889], ["O", 0.3351, 0.4115, 0.461], ["Ta", 0.2746, 0.2499, 0.9571], ["Ta", 0.2924, 0.041, 0.8792], ["O", 0.607, 0.79, 0.4894], ["Ta", 0.3787, 0.5727, 0.557], ["O", 0.6087, 0.4654, 0.6974], ["O", 0.3562, 0.3606, 0.9876], ["O", 0.7959, 0.7039, 0.7955], ["Ta", 0.2128, 0.4799, 0.4943], ["O", 0.3119, 0.6191, 0.606], ["O", 0.1219, 0.7397, 0.8969], ["O", 0.6783, 0.1521, 0.7272]]}, "structure_after_r2scan": {"lattice_angstrom": [[11.81, 0.0, 0.0], [0.0, 11.81, 0.0], [0.0, 0.0, 33.451]], "sites_fractional": [["In", 0.9752, 0.9786, 0.4439], ["In", 0.2547, 0.2677, 0.4321], ["In", 0.9873, 0.503, 0.437], ["In", 0.247, 0.7272, 0.435], ["In", 0.5359, 0.0408, 0.4516], ["In", 0.7501, 0.2584, 0.4419], ["In", 0.4819, 0.4918, 0.4382], ["In", 0.7474, 0.7828, 0.4486], ["P", 0.1124, 0.3774, 0.3921], ["P", 0.3783, 0.1198, 0.4025], ["P", 0.1222, 0.8729, 0.4003], ["P", 0.3816, 0.622, 0.3908], ["P", 0.6201, 0.3749, 0.3966], ["P", 0.8754, 0.1249, 0.3993], ["P", 0.6193, 0.8922, 0.4], ["P", 0.8578, 0.637, 0.401], ["In", 0.9937, 0.2426, 0.352], ["In", 0.2484, 0.997, 0.3553], ["In", 0.9959, 0.7486, 0.355], ["In", 0.2482, 0.4982, 0.3512], ["In", 0.4981, 0.2471, 0.3537], ["In", 0.7508, 0.0024, 0.3542], ["In", 0.5074, 0.7591, 0.3537], ["In", 0.748, 0.5017, 0.3543], ["P", 0.125, 0.125, 0.3089], ["P", 0.375, 0.375, 0.3089], ["P", 0.125, 0.625, 0.3089], ["P", 0.375, 0.875, 0.3089], ["P", 0.625, 0.125, 0.3089], ["P", 0.875, 0.375, 0.3089], ["P", 0.625, 0.625, 0.3089], ["P", 0.875, 0.875, 0.3089], ["In", 0.0, 0.0, 0.2648], ["In", 0.25, 0.25, 0.2648], ["In", 0.0, 0.5, 0.2648], ["In", 0.25, 0.75, 0.2648], ["In", 0.5, 0.0, 0.2648], ["In", 0.75, 0.25, 0.2648], ["In", 0.5, 0.5, 0.2648], ["In", 0.75, 0.75, 0.2648], ["P", 0.125, 0.375, 0.2207], ["P", 0.375, 0.125, 0.2207], ["P", 0.125, 0.875, 0.2207], ["P", 0.375, 0.625, 0.2207], ["P", 0.625, 0.375, 0.2207], ["P", 0.875, 0.125, 0.2207], ["P", 0.625, 0.875, 0.2207], ["P", 0.875, 0.625, 0.2207], ["In", 0.0, 0.25, 0.1765], ["In", 0.25, 0.0, 0.1765], ["In", 0.0, 0.75, 0.1765], ["In", 0.25, 0.5, 0.1765], ["In", 0.5, 0.25, 0.1765], ["In", 0.75, 0.0, 0.1765], ["In", 0.5, 0.75, 0.1765], ["In", 0.75, 0.5, 0.1765], ["P", 0.125, 0.125, 0.1324], ["P", 0.375, 0.375, 0.1324], ["P", 0.125, 0.625, 0.1324], ["P", 0.375, 0.875, 0.1324], ["P", 0.625, 0.125, 0.1324], ["P", 0.875, 0.375, 0.1324], ["P", 0.625, 0.625, 0.1324], ["P", 0.875, 0.875, 0.1324], ["In", 0.9999, 0.9982, 0.0893], ["In", 0.25, 0.2514, 0.0891], ["In", 0.0011, 0.4979, 0.09], ["In", 0.2554, 0.7461, 0.0865], ["In", 0.5099, 0.9901, 0.0904], ["In", 0.7499, 0.251, 0.0867], ["In", 0.5029, 0.5028, 0.085], ["In", 0.7509, 0.7456, 0.0872], ["P", 0.1233, 0.3772, 0.0451], ["P", 0.3884, 0.1243, 0.0525], ["P", 0.126, 0.8786, 0.0449], ["P", 0.3887, 0.6351, 0.0378], ["P", 0.6365, 0.3808, 0.0381], ["P", 0.8751, 0.118, 0.0431], ["P", 0.622, 0.8653, 0.0417], ["P", 0.8776, 0.6157, 0.0434], ["In", 0.0155, 0.2291, 0.0023], ["In", 0.2674, 0.0061, 0.0063], ["In", 0.0239, 0.7286, 0.0049], ["In", 0.2545, 0.5005, 0.0021], ["In", 0.5041, 0.2438, 0.0026], ["In", 0.7385, 0.002, 0.0008], ["In", 0.4871, 0.7901, 0.9861], ["In", 0.7909, 0.4752, 0.9929], ["O", 0.9137, 0.0253, 0.8826], ["Ta", 0.4367, 0.9321, 0.6498], ["Ta", 0.6513, 0.2846, 0.7], ["Ta", 0.1871, 0.4532, 0.7023], ["O", 0.4834, 0.2853, 0.8275], ["O", 0.3395, 0.0138, 0.8131], ["O", 0.4415, 0.7162, 0.8431], ["Ta", 0.0426, 0.9531, 0.7205], ["Ta", 0.5417, 0.0722, 0.929], ["O", 0.3802, 0.0261, 0.6919], ["O", 0.0484, 0.8369, 0.7609], ["O", 0.5755, 0.7976, 0.7842], ["O", 0.8638, 0.3836, 0.4627], ["O", 0.7965, 0.8608, 0.6401], ["Ta", 0.4681, 0.3248, 0.8835], ["Ta", 0.8449, 0.5606, 0.6146], ["Ta", 0.8942, 0.4132, 0.5213], ["O", 0.9947, 0.1975, 0.6511], ["O", 0.7, 0.1774, 0.8052], ["Ta", 0.929, 0.3179, 0.832], ["O", 0.047, 0.2828, 0.868], ["O", 0.0557, 0.0721, 0.4889], ["Ta", 0.4878, 0.5583, 0.7048], ["O", 0.9187, 0.4682, 0.5749], ["O", 0.9828, 0.6117, 0.7468], ["O", 0.0009, 0.1738, 0.938], ["O", 0.8763, 0.8684, 0.472], ["O", 0.669, 0.0439, 0.8963], ["Ta", 0.4227, 0.7333, 0.7876], ["Ta", 0.4887, 0.6379, 0.8921], ["O", 0.394, 0.134, 0.9624], ["O", 0.787, 0.9768, 0.7777], ["O", 0.0608, 0.3587, 0.7056], ["Ta", 0.1188, 0.0938, 0.6265], ["O", 0.6311, 0.3756, 0.8667], ["O", 0.9713, 0.8441, 0.6861], ["Ta", 0.7924, 0.9319, 0.8939], ["O", 0.4742, 0.9829, 0.5133], ["O", 0.2618, 0.1157, 0.5279], ["O", 0.5426, 0.256, 0.9251], ["O", 0.6336, 0.6021, 0.8674], ["O", 0.1017, 0.175, 0.5787], ["O", 0.5648, 0.6788, 0.6864], ["O", 0.1715, 0.6649, 0.9741], ["Ta", 0.6572, 0.4947, 0.5348], ["O", 0.463, 0.5978, 0.7601], ["O", 0.3369, 0.6745, 0.9165], ["Ta", 0.3305, 0.0106, 0.7576], ["O", 0.3213, 0.6021, 0.5014], ["O", 0.6401, 0.1589, 0.4716], ["O", 0.0377, 0.4768, 0.5011], ["O", 0.9626, 0.2671, 0.5267], ["O", 0.1012, 0.9229, 0.9391], ["Ta", 0.1272, 0.6963, 0.7571], ["O", 0.5493, 0.6903, 0.9389], ["Ta", 0.7267, 0.8284, 0.7907], ["O", 0.9138, 0.3612, 0.9703], ["O", 0.9159, 0.6988, 0.6013], ["O", 0.6218, 0.1192, 0.9785], ["O", 0.3001, 0.884, 0.8919], ["O", 0.3827, 0.8111, 0.461], ["Ta", 0.9686, 0.668, 0.9016], ["O", 0.7053, 0.55, 0.5899], ["O", 0.2627, 0.7191, 0.7885], ["O", 0.7935, 0.5562, 0.5149], ["Ta", 0.0005, 0.3527, 0.9207], ["O", 0.3073, 0.8639, 0.5389], ["O", 0.3631, 0.1674, 0.7461], ["O", 0.1251, 0.0033, 0.6766], ["O", 0.4646, 0.707, 0.5488], ["O", 0.3947, 0.8645, 0.7523], ["O", 0.7774, 0.6428, 0.6622], ["Ta", 0.3615, 0.2041, 0.6907], ["O", 0.9345, 0.0657, 0.7281], ["O", 0.1789, 0.1556, 0.9897], ["O", 0.5134, 0.2226, 0.6758], ["O", 0.1865, 0.7338, 0.7067], ["O", 0.1704, 0.3005, 0.4885], ["O", 0.877, 0.7919, 0.8869], ["Ta", 0.919, 0.3103, 0.6785], ["O", 0.5725, 0.5193, 0.4886], ["O", 0.9337, 0.6833, 0.9541], ["O", 0.7473, 0.5075, 0.9335], ["O", 0.9031, 0.4511, 0.654], ["Ta", 0.0613, 0.046, 0.9084], ["O", 0.7939, 0.9216, 0.9494], ["O", 0.4984, 0.4804, 0.5636], ["O", 0.9151, 0.1927, 0.7988], ["O", 0.3497, 0.8042, 0.6506], ["O", 0.2195, 0.1127, 0.9128], ["O", 0.7171, 0.8728, 0.8441], ["O", 0.7304, 0.357, 0.5326], ["Ta", 0.1027, 0.1855, 0.5212], ["O", 0.315, 0.8565, 0.9747], ["Ta", 0.6359, 0.3156, 0.809], ["Ta", 0.7046, 0.7774, 0.6769], ["Ta", 0.9316, 0.5872, 0.7991], ["Ta", 0.2291, 0.7736, 0.9341], ["O", 0.1434, 0.3484, 0.9487], ["Ta", 0.2291, 0.6862, 0.6498], ["Ta", 0.9566, 0.837, 0.6301], ["O", 0.1509, 0.5898, 0.4541], ["O", 0.1793, 0.0077, 0.7507], ["O", 0.7793, 0.4065, 0.817], ["O", 0.2458, 0.1842, 0.6531], ["O", 0.5787, 0.8872, 0.6639], ["O", 0.5193, 0.929, 0.947], ["O", 0.2499, 0.4593, 0.5474], ["O", 0.051, 0.6668, 0.8164], ["O", 0.8556, 0.35, 0.8851], ["O", 0.2388, 0.0088, 0.6017], ["Ta", 0.7439, 0.4891, 0.8795], ["O", 0.1126, 0.7683, 0.6283], ["O", 0.3183, 0.3556, 0.7026], ["Ta", 0.8074, 0.125, 0.76], ["O", 0.4523, 0.4835, 0.8942], ["O", 0.003, 0.9755, 0.6101], ["O", 0.8727, 0.577, 0.8599], ["O", 0.6186, 0.35, 0.7553], ["O", 0.1315, 0.021, 0.8571], ["O", 0.3455, 0.5709, 0.683], ["O", 0.9962, 0.4345, 0.804], ["O", 0.745, 0.8101, 0.7277], ["Ta", 0.4655, 0.818, 0.5068], ["Ta", 0.3404, 0.0042, 0.5556], ["O", 0.1888, 0.5333, 0.7484], ["O", 0.8345, 0.2815, 0.7275], ["O", 0.3178, 0.2993, 0.8981], ["O", 0.0178, 0.5049, 0.9098], ["O", 0.7547, 0.2852, 0.6589], ["O", 0.433, 0.0935, 0.884], ["O", 0.1417, 0.5463, 0.6603], ["O", 0.457, 0.9974, 0.5997], ["O", 0.3308, 0.4113, 0.459], ["Ta", 0.2715, 0.2412, 0.9504], ["Ta", 0.2931, 0.0213, 0.8689], ["O", 0.6107, 0.7907, 0.4892], ["Ta", 0.3747, 0.5721, 0.5563], ["O", 0.5745, 0.4346, 0.6888], ["O", 0.3539, 0.3522, 0.9823], ["O", 0.804, 0.6903, 0.795], ["Ta", 0.2103, 0.4777, 0.4932], ["O", 0.3014, 0.6242, 0.6037], ["O", 0.1106, 0.7313, 0.8962], ["O", 0.6769, 0.1381, 0.7258]]}, "definitions": "The barrier for holes is the channel's valence edge less the insulator's, and that for electrons is the insulator's conduction edge less the channel's. By our own rule, the glass's valence edge passes over one filled level for every 20 anions, which in oxides usually puts it 0.2 to 0.7 eV under the highest, and with nitrogen can put it further. Its conduction edge passes over up to as many empty levels that are spread over fewer than ten atoms.", "run_times": ["r²SCAN and HSE06 on the channel's crystal in our DFT code (8 atoms): 28 s on 16 vCPUs (AMD EPYC).", "melt, quench and vibrations of the glass with PET-MAD, 6 runs (98 atoms): 900 to 1,981 s each on 4 vCPUs (AMD EPYC, Intel Xeon).", "r²SCAN relaxation of the glass in our DFT code, 6 runs (98 atoms): 135 to 507 s each on 16 vCPUs (AMD EPYC, Intel Xeon).", "levels of the glass in our DFT code, once with HSE06 and twice with dielectric-dependent PBE0, 6 runs (98 atoms): 205 to 414 s each on 16 vCPUs (AMD EPYC).", "melt and quench of the insulator on the channel with PET-MAD, 10 runs (233 atoms): 892 to 2,651 s each on 16 vCPUs (AMD EPYC, Intel Xeon).", "r²SCAN relaxation of the stack in our DFT code, 10 runs (233 atoms): 179 to 417 s each on 16 vCPUs (AMD EPYC, Intel Xeon)."]}